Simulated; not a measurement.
{"film": "amorphous In–Ga oxide (In:Ga = 1:5)", "defect": "one added H", "method": "Plane-wave PAW DFT in VASP 6.6.1, with the potentials In_d, Ga_d_GW, Zn, O and H, at 450 eV, in a periodic amorphous cell of about 72 metal atoms, made self-consistent at the one k-point (¼, ¼, ¼). Each run begins with a rough one in PBEsol, which in a charged cell gives a BRMIX warning, as it starts from neutral atoms. Every run is a single point at a structure that r²SCAN relaxed in our DFT code, in a cell that a learned potential had quenched. A defect's structure is a minimum from a search about one site. It needn't be the lowest there, nor its charge the stable one. The cell has one defect for about 100 O, and a uniform background cancels any charge. Its O are matched to the perfect film's by the least movement, which also names any vacant site, and a distance from the defect is from the nearest of that site and its H. r²SCAN and LAK are meta-GGAs, and HSE06 is a screened hybrid. A shift is a core electron's binding energy, as XPS sees it, less its element's mean in the perfect cell. An initial-state shift has no hole, and is that of the depth of r²SCAN's 1s level, for the metals too. A shift with the hole comes from the cost in total energy of taking an electron from one atom's O 1s, In 3d, Ga 2p or Zn 2p shell and out of the cell, while the valence electrons relax, without spin, and the atoms and the other core electrons are held. That cost less the 1s level's depth is set against its mean over eight O, or two atoms of that metal, drawn at random from the perfect cell, and the difference is added to the initial-state shift. A defect's cell is aligned with the perfect one on the levels of the half of the atoms that lie furthest from the defect. The atoms described are any hydroxyl's O, the nearest metal to any H on metal and, where electrons are trapped, the nearby metal or pair of metals whose spheres gain most s electrons in r²SCAN. Beside an H, those must also match the metals that hold the electrons in our DFT code. If that leaves no O or no metal, the most changed one is added, which is that within 4 Å whose 1s level the defect moves most, up or down. In, Ga and Zn count as bonded to O within 2.65, 2.35 and 2.5 Å, and to H within 2.45, 2.2 and 2.25, and H to O within 1.3.", "film's_making": "The film is modelled by 8 cubic, periodic and stoichiometric cells of 180 atoms, with no surface and no hydrogen of their own. A learned potential cooled each from a melt, at 10 K/ps from 1,900 to 700 K, at no pressure. r²SCAN relaxed the cells to zero pressure, though a cube keeps a shear stress of about 1 GPa, and aged them: it put a vacancy (neutral, and +2) or a proton at each O, or a hydride beside each metal atom, relaxed, undid that and relaxed again, and kept any form that was over 0.04 eV lower with no O–O or metal–metal bond. A wider search can still find lower ones. A sputtered or ALD film isn't made so, and its structure may differ.", "known_errors": "An initial-state shift can have the wrong sign beside a defect: in our first 450 or so defects, r²SCAN's hole added 0.4 to 1.0 eV at a hydroxyl, and took 0.3 to 1.0 eV from a metal with trapped electrons, 0.2 ± 0.1 from a hydride's metal and 0.1 ± 0.2 from an O beside a vacancy. Beside a charged defect that was alone, with no free carriers, the shifts would be roughly 0.2 eV higher for each positive charge and lower for each negative one, which can be 100% of them, and that isn't added. The few drawn atoms leave the zero of the shifts with a hole unsure by about 0.04 eV, or 8% of a shift of 0.5 eV. In five defects' cells, a cutoff of 600 eV or four k-points moved r²SCAN's shifts by at most 0.01 eV, or 2% of their mean size. Between gases, such shifts were within about 5% of those of PySCF with all electrons, though each metal had only two or three gases. No larger cell was tried, and no second code has repeated a film.", "lab_check": "Against hydroxyls' measured O 1s shifts in eight crystalline hydroxides and oxyhydroxides, r²SCAN's were 14% (0.16 eV) off on average, mostly too small, which passes our bar of 25%. LAK's and HSE06's were 12% off. In amorphous InGaZnO₄, ZnGa₂O₄ and ZnAl₂O₄, seven separations of O 1s from a metal's line, less the same in that metal's own oxide, were 92% (0.23 eV) off in r²SCAN, which misses that bar, though the sources themselves scatter by 0.1 to 0.3 eV. The shifts of metal–metal bonds in GaSe and InSe had the right sign and were 33% too small, but are too few for a test. No shift at a vacancy or a hydride was checked.", "series": "XPS shifts: added H atoms in amorphous In–Ga oxide (In:Ga = 1:5)", "cell": {"name": "cell 1, site 116", "atoms_with_no_defect": "In12 Ga60 O108", "side_Å": 12.97, "film's_density_g/cm³": 5.5}, "charge": "−1", "hydrogen_is": "H on metal", "atoms_within_4_Å_of_the_defect_or_described_below,_by_their_numbers_in_this_cell,_xyz_in_Å": "H 180: 0.00 0.00 0.00; Ga 42: -0.83 0.05 -1.47; Ga 53: -0.38 1.60 0.80; Ga 31: 1.79 -1.16 -0.73; O 116: 1.37 -1.49 1.11; O 85: -1.02 1.90 -0.94; O 83: -0.98 0.44 2.16; O 153: 0.65 -0.89 -2.15; O 174: -2.46 -0.68 -0.88; O 126: 1.30 1.83 1.54; Ga 28: -0.10 -1.28 2.51; O 95: 2.78 0.41 -0.72; O 154: -1.61 -2.11 1.66; In 8: -2.97 -0.62 1.21; O 160: 0.25 -3.44 -0.44; Ga 59: 3.01 1.55 0.87; O 169: 1.03 2.11 -2.59; O 97: -1.47 -0.24 -3.31; O 164: 1.36 -0.49 3.47; O 175: -1.22 3.07 1.87; Ga 57: 2.74 1.79 -1.94; In 1: 0.73 1.51 3.55; Ga 71: -0.54 3.21 -2.22; Ga 48: 2.80 -1.18 2.55; O 140: 2.85 -2.68 -0.73", "about_this_form": ["This form came from a search for H on metal, which usually isn't the lowest at this charge: in r²SCAN a hydroxyl beside a metal–metal bond is often lower."], "atoms": [{"line": "O 1s of atom 85", "is": "the most changed O within 4 Å", "neighbours_(and_how_many_O_each_metal_has)": "Ga at 1.87 Å (4 O), Ga at 1.90 Å (5 O), Ga at 1.93 Å (4 O)", "from_the_defect_Å": 2.35, "in_the_perfect_film": "Ga at 1.83 Å (4 O), Ga at 1.85 Å (4 O), Ga at 1.98 Å (5 O)", "moved_from_there_Å": 0.29, "initial-state_shift_in_r²SCAN_eV": 0.01, "of_which_the_change_from_the_perfect_film_eV": -0.74, "shift_with_the_hole_eV": {"r²SCAN": -0.13, "LAK": -0.13, "HSE06": -0.13}}, {"line": "Ga 2p of atom 42", "is": "the nearest metal to an H on metal", "neighbours": "O at 1.88, 1.88, 1.93 and 1.97 Å; H at 1.69 Å; nearest metal Ga at 2.79 Å", "from_the_defect_Å": 1.69, "in_the_perfect_film": "O at 1.81, 1.84, 1.85 and 1.89 Å; nearest metal Ga at 2.87 Å", "moved_from_there_Å": 0.17, "initial-state_shift_in_r²SCAN_eV": -0.28, "of_which_the_change_from_the_perfect_film_eV": -0.48, "shift_with_the_hole_eV": {"r²SCAN": -0.43, "LAK": -0.44, "HSE06": -0.43}}], "other_atoms_within_4_Å": {"columns": "the atom (and its neighbours), its distance from the defect in Å, its initial-state shift in r²SCAN, and the change in that from the perfect film, in eV", "rows": ["Ga 53 (4 O and 1 H, was 4 O) 1.83 0.16 -0.09", "Ga 31 (4 O) 2.25 -0.19 0.01", "O 116 (Ga4) 2.31 -0.34 -0.06", "O 83 (In2Ga2, was InGa2) 2.42 -0.32 -0.05", "O 153 (Ga3) 2.42 -0.29 -0.35", "O 174 (InGa2) 2.70 -0.27 -0.36", "O 126 (InGa2) 2.72 0.04 -0.28", "Ga 28 (5 O) 2.82 -0.27 -0.03", "O 95 (Ga3) 2.90 -0.06 -0.16", "O 154 (In2Ga, was In2Ga2) 3.13 -0.35 0.09", "In 8 (6 O) 3.26 0.13 0.18", "O 160 (InGa2) 3.47 -0.68 0.04", "Ga 59 (5 O) 3.50 -0.07 -0.12", "O 169 (InGa2) 3.50 -0.08 -0.09", "O 97 (Ga4, was Ga3) 3.63 0.09 -0.25", "O 164 (InGa2) 3.76 -0.60 -0.11", "O 175 (Ga3) 3.80 0.47 -0.27", "Ga 57 (4 O) 3.81 -0.17 -0.07", "In 1 (6 O, was 5 O) 3.92 0.27 -0.08", "Ga 71 (5 O) 3.94 0.15 -0.32", "Ga 48 (5 O) 3.97 -0.53 -0.03", "O 140 (Ga3) 3.98 -0.50 -0.10"]}, "initial-state_shifts_in_r²SCAN_of_the_cell's_108_O": {"mean_change_from_the_perfect_film_of_the_14_within_4_Å_eV": -0.19, "greatest_eV": {"here": 0.8, "at_the_same_sites_in_the_perfect_film": 0.76}, "number_over_+0.8_eV": {"here": 0, "at_the_same_sites_in_the_perfect_film": 0}}, "rough_addition_to_the_shifts_beside_the_defect_if_it_were_alone,_with_no_background_or_free_carriers,_as_a_point_charge_in_the_film's_calculated_static_permittivity_eV": -0.22, "mean_seconds_for_one_hole_on_16_vCPUs,_with_the_last_two_starting_from_r²SCAN's_orbitals": {"the start in PBEsol": 279, "r²SCAN": 440, "LAK": 500, "HSE06": 3312}, "run_times": ["r²SCAN ground state, with core levels and field gradients, in VASP, 2 runs (180 to 181 atoms): 590 to 955 s each on 16 vCPUs (AMD EPYC, Intel Xeon).", "single points with a core hole in r²SCAN, then LAK, then HSE06, in VASP, 2 runs (181 atoms): 3,415 to 5,652 s each on 16 vCPUs (AMD EPYC, Intel Xeon).", "LAK ground state, with core levels and field gradients, in VASP (181 atoms): 722 s on 16 vCPUs (AMD EPYC).", "HSE06 ground state, with core levels and field gradients, in VASP (181 atoms): 2,775 s on 16 vCPUs (AMD EPYC)."]}